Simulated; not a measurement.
{"fragment": "Ir(cyclo[C(CHCH3)CHCHCHCH])", "formula": "IrC7H8", "covered_by": "N*, 4 in the cell, or 3.9 a nm²", "face": "Ir(111)", "about": "Part of a network of reactions for the thermal atomic layer deposition of Ir on itself. The slab was cut from the crystal at rev-vdW-DF2's lattice (a = 3.859 Å), and is 11.1 Å thick, with its lowest 67% of atoms held. In rev-vdW-DF2's tests of this slab with Cl, CO and an adatom, a finer k-mesh than the energies' moved an energy of adsorption by up to 0.02 eV (1.0%), a wider cell (where the site was the same) by 0.05 eV (2.3%), and more held layers by 0.06 eV (2.9%), where the percentages are of those energies' mean size.", "method": "Plane-wave PAW DFT in our DFT code. rev-vdW-DF2 made the structures and vibrations, from starts that learned potentials proposed, and r²SCAN+rVV10, optB88-vdW and RPBE are single points on those structures. optB88-vdW is close kin to rev-vdW-DF2, so their agreement shows little. RPBE has no dispersion, so it binds large fragments too weakly, to the slab and to each other. A star marks what is adsorbed. Energies are electronic, with no zero-point energy unless they say so. PET-MAD ran with D3 dispersion. The slab is Ir96, with its lowest 64 atoms held, in a cell of 1.03 nm² by 30 Å, with a dipole correction. Its k-mesh is 2×2 shifted for structures and 3×3 shifted for energies, which are extrapolated from a Gaussian smearing of 0.2 eV. Each energy had a search for lower electronic states. rev-vdW-DF2's also tested for a magnet, and the other methods have spin only where it found one. In a bond or a structure the slab's atoms are marked (s) and the layer's (l), and z is from the slab's highest atom under the layer alone. Atoms count as bonded within 1.22 times the sum of their covalent radii plus 0.1 Å, and hollows of different stacking aren't told apart. Wavenumbers are with the slab held still, so by the reduced mass the stretch of a bond to one of its atoms is too low, by up to about half where that atom is much the lighter. The layer is held still too, so the stretch of a heavy atom's bond to one of its light atoms can be several times too low. The layer's copies are spectators, and whatever the equation names is added to them. Every structure has that same count, which stay whole on the slab but are arranged anew, and its energy is taken against the layer alone, as its own search arranged it, which needn't be the lowest way. What is added can squeeze the spectators into the rest of a small cell, which can cost more than on a wide face at this coverage. Only a metal atom that is added, bare or in a complex, may bond to spectators, and not if one of its ligands is their like. Any other bond to one counts as another species, and so as another step. Whether such a layer would form, or last at a process's temperature, isn't tested here.", "the_layer_alone_in_rev-vdW-DF2": {"copies_by_their_bonds": {"N to 3 Ir": 4}}, "known_errors": ["Against 9 binding energies of H, O and small molecules on Ru, Rh and Ir, derived from measurements, the mean absolute error was 0.33 eV (29% of the mean size) in rev-vdW-DF2, 0.49 (43%) in r²SCAN+rVV10, 0.33 (29%) in optB88-vdW and 0.29 (25%) in RPBE. In rev-vdW-DF2, all of them were too strong. RPBE's error is mostly that of NH₃ and two alkanes, which it binds too weakly or not at all. In rev-vdW-DF2, 7 differences between them of over 0.2 eV (0.61 on average) were 25% off, and 100% had the right sign. So rev-vdW-DF2 missed our pass mark (0.2 eV and 25%, with differences under 50% off and 85% right in sign). Trends between faces are barely tested. No measured case had a halogen, a precursor or a large ligand, or was on Mo or a compound.", "In all 26 whole reactions that were checked against tabulated enthalpies (of metal halides, carbonyls and RuO₄), all four methods put the way from the gaseous precursor to the film too far uphill, by a mean 1.6 to 1.9 eV a molecule (47% to 57% of the mean size). Their spread doesn't show this error, and how it's shared among the steps is unknown.", "That check is of clean faces. Among spectators only two values were checked, water's binding among O on Ru and CO's barrier to burning among O on Rh (with 0.44 of a layer, against the measured 0.5), and the mean absolute error was 0.18 eV (20% of the mean size) in rev-vdW-DF2, 0.33 (37%) in r²SCAN+rVV10, 0.18 (21%) in optB88-vdW and 0.27 (30%) in RPBE. These are too few for a pass.", "A lower arrangement may exist. A fragment that is no step's reactant has seldom had such a start.", "Of 161 random states and tops on covered faces, a search twice as long from another seed found one lower by over 0.1 eV for 29 (18%), by 1.12 eV at most, and only a higher one for 25. It found one for 1 of the 2 that had none.", "In 14 random cases with no spin in the narrower cells, VASP's r²SCAN+rVV10 gave the saddles' heights over their two ends within 0.008 eV of this program's on average (1.0% of their mean size), and 0.04 eV at worst."], "search": "The learned potential PET-MAD relaxed 72 starts, and then 32 changes to the lowest. Some were set aside, as it broke up (1 start). Another learned potential relaxed the lowest again. DFT relaxed 5 of the proposed structures.", "reaction": "Ir(solid) + 7 CH4(g) → Ir(cyclo[C(CHCH3)CHCHCHCH])* + 10 H2(g)", "its_energy_eV": {"covered": {"rev-vdW-DF2": 6.98, "r²SCAN+rVV10": 7.63, "optB88-vdW": 6.91, "RPBE": 9.16, "range": "2.25 eV, 29% of their mean size (0.72 eV without RPBE)", "signs": "agree"}, "clean": {"rev-vdW-DF2": 6.46, "r²SCAN+rVV10": 7.07, "optB88-vdW": 6.43, "RPBE": 8.58}}, "rise_from_the_clean_face_eV": {"rev-vdW-DF2": 0.52, "r²SCAN+rVV10": 0.56, "optB88-vdW": 0.48, "RPBE": 0.57, "range": "0.09 eV, 17% of their mean size (0.08 eV without RPBE)", "signs": "agree"}, "in_rev-vdW-DF2": {"bonded": "Ir to 3 Ir; C to 1 Ir", "bonded_on_the_clean_face": "Ir to 3 Ir; C to 1 Ir", "bonds_to_the_slab_Å": {"Ir1–Ir(s)": [2.49, 2.51, 2.8], "C6–Ir(s)": [2.22]}, "own_bonds_Å": {"C2–C6": 1.53, "Ir1–C8": 2.2, "C6–C8": 1.5, "Ir1–C9": 2.17, "C8–C9": 1.47, "Ir1–C11": 2.24, "C9–C11": 1.43, "Ir1–C13": 2.21, "C11–C13": 1.43, "Ir1–C15": 2.2, "C8–C15": 1.44, "C13–C15": 1.44}, "bader_charge_e": 0.28, "bader_charges_e": {"Ir1": 0.27, "C2": 0.02, "C6": -0.06, "C8": -0.04, "C9": -0.09, "C11": -0.08, "C13": -0.08, "C15": -0.08}, "work_function_eV": {"the_layer_alone": 5.93, "with_it": 4.45}, "wavenumbers_cm-1": "51 73 87 95 139 154 198 243 273 289 336 342 445 486 540 613 644 791 799 839 872 879 900 928 980 1001 1019 1036 1041 1090 1180 1203 1267 1321 1342 1350 1370 1409 1418 1427 2894 2952 2955 3008 3129 3139 3144 3157", "to_the_nearest_spectators_Å": ["H10–N(l) 2.45", "H7–N(l) 3.23", "H7–N(l) 3.33"], "structure_Å": "Ir1 0.00 0.00 1.95; C2 -1.42 4.09 3.01; H3 -1.44 5.12 2.62; H4 -1.24 4.14 4.10; H5 -2.42 3.65 2.84; C6 -0.31 3.28 2.34; H7 0.65 3.81 2.48; C8 -0.15 1.94 2.98; C9 -1.21 1.03 3.43; H10 -2.27 1.19 3.29; C11 -0.61 -0.09 4.10; H12 -1.15 -0.93 4.54; C13 0.81 0.06 4.01; H14 1.55 -0.65 4.37; C15 1.09 1.31 3.35; H16 2.08 1.69 3.11; Ir(s) -0.50 -1.44 -0.05; Ir(s) -1.80 0.91 0.02; Ir(s) 0.87 1.03 -0.14; Ir(s) -0.44 3.35 0.12; N(l) -3.22 1.78 1.11; N(l) 3.59 3.98 1.14; N(l) 2.12 6.49 1.15"}, "run_times": ["a search for a fragment's layers with the learned potential PET-MAD (116 atoms): 1,474 s on 16 vCPUs (AMD EPYC).", "anneals by molecular dynamics, and relaxations with a learned potential, and not DFT (100 atoms): 90 s on one shared H100.", "relaxations with a learned potential, and not DFT, 2 runs (100 to 116 atoms): 1 s each on one shared H100.", "rev-vdW-DF2 relaxation of a slab in our DFT code, 9 runs (100 to 116 atoms): 60 to 836 s each on 16 vCPUs (AMD EPYC, Intel Xeon).", "rev-vdW-DF2 single point on a slab in our DFT code, with a search for lower electronic states, 5 runs (100 to 116 atoms): 46 to 1,776 s each on 16 vCPUs (AMD EPYC, Intel Xeon).", "a search for a fragment's poses with the learned potential PET-MAD (112 atoms): 1,034 s on 16 vCPUs (AMD EPYC).", "a search for a fragment's poses among spectators with the learned potential PET-MAD (116 atoms): 596 s on 16 vCPUs (AMD EPYC).", "r²SCAN+rVV10 single point on a slab in our DFT code, with a search for lower electronic states, 2 runs (100 to 116 atoms): 398 to 413 s each on 16 vCPUs (AMD EPYC, Intel Xeon).", "optB88-vdW single point on a slab in our DFT code, with a search for lower electronic states, 2 runs (100 to 116 atoms): 178 to 189 s each on 16 vCPUs (Intel Xeon).", "RPBE single point on a slab in our DFT code, with a search for lower electronic states, 2 runs (100 to 116 atoms): 77 to 135 s each on 16 vCPUs (AMD EPYC, Intel Xeon).", "rev-vdW-DF2 force constants of an adsorbate by finite differences in our DFT code, 3 runs (116 atoms): 678 to 945 s each on 16 vCPUs (AMD EPYC)."]}